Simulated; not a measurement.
{"formula": "CaTaIr2Al", "space_group": "I-4m2", "property": "phonon-limited electrical resistivity", "method": {"name": "Harmonic phonons and their coupling to the electrons by linear response in r²SCAN, without spin–orbit coupling, and then the Boltzmann equation, whose result our own script scales to the converged plasma energy", "program": "dft", "known_error": "In our tests it gave 0.35 to 1.6 times the measured resistivities of 37 compounds, and typically 0.85 times."}, "notes": ["The mesh of phonons stands for a supercell 12 Å wide. The electrons' smearing of 0.4 eV, with which the phonons were calculated, can hide a weak charge-density wave. For the sums over the Fermi surface, the phonons and their coupling were interpolated onto a much denser mesh.", "The resistivity that is given without an axis is the inverse of the conductivity's mean over directions, the mean free path is a mean too, and the plasma energy a root mean square.", "Spin–orbit coupling is left out, which may matter with Ta and Ir.", "In our tests on 20 superconductors, λ in r²SCAN was typically 1.5 times the value inferred from experiment."], "caution": "Some of these results are doubtful; see the notes after them.", "values": {"resistivity_300K_microohm_cm": 44, "resistivity_by_axis_300K_microohm_cm": {"a": 47, "c": 38}, "resistivity_rise_300K_percent_per_K": 0.35, "resistivity_77K_microohm_cm": 8.1, "resistivity_of_8nm_wire_along_best_of_three_axes_300K_microohm_cm": 50, "current_weighted_mean_free_path_300K_nm": 3.7, "drude_lifetime_300K_fs": 8.3, "electronic_thermal_conductivity_by_wiedemann_franz_300K_W_per_m_K": 17, "plasma_energy_eV": 3.7, "plasma_energy_by_axis_eV": {"a": 3.6, "c": 3.9}, "root_mean_square_fermi_speed_1e6_m_per_s": 0.37, "states_of_both_spins_at_fermi_level_per_eV_per_atom": 0.75, "electron_phonon_coupling_lambda": 0.5, "transport_electron_phonon_coupling": 0.54, "phonon_energy_below_which_half_of_the_transport_coupling_lies_meV": 12, "phonon_energy_below_which_half_of_the_resistivity_at_77K_lies_meV": 8.8}, "structure": {"cell": {"a": 4.155, "c": 11.151}, "sites": [["Ca", "2a", 0, 0, 0], ["Ta", "2c", 0, 0.5, 0.25], ["Ir", "4e", 0, 0, 0.3835], ["Al", "2d", 0, 0.5, 0.75]], "relaxed_in": "r²SCAN", "starting_structure": "a calculated one from the Alexandria database"}, "ground_state": {"method": "r²SCAN", "program": "dft", "energy_above_hull_meV_per_atom": 5, "magnetic_order": "none"}, "notes_on_the_results": {"notes": ["The density of states is averaged over much less than 0.1 eV, and a mean over that range differs from it.", "In μΩ cm, the resistivity is 1207 times the transport coupling, λ_tr, over the square of the plasma energy in eV, times 0.97 for how fully 300 K excites the phonons, and times 0.93 for the rest: the current favours the states that scatter least, and the bands change within kT of the Fermi level. The rise with temperature and the value at 77 K are by Ziman's formula, which at 77 K lay 10 to 80% above the full Boltzmann equation in our tests.", "The wire is a square one along c, the best of three directions at right angles, whose walls scatter every electron diffusely. Wires in other directions may differ: in our two tests on cubic metals, they gave up to 7% more in NiAl, and about twice as much in ReO₃.", "The mean free path isn't scaled to the converged plasma energy, and its convergence with the mesh for the Fermi surface wasn't checked. With an eighth of the points on the mesh for the Fermi surface, the resistivity comes out within 1%, and the wire's differs by under 1%. The full mesh's density of states is within 3% of the converged one. The phonons' own mesh wasn't refined. At q = (0.5, 0, 0.5) in the reciprocal axes of the cell that is given, where a distortion would double the primitive cell, the phonons are merely interpolated, so an instability there could be missed."]}, "run_times": {"this_property": ["r²SCAN single point, 2 runs (5 atoms): 9 s (100 k-points) and 16 s (864 k-points) on 4 vCPUs (Intel Xeon).", "r²SCAN relaxation (5 atoms, 400 k-points, 2 steps): 14 s on 4 vCPUs (Intel Xeon).", "r²SCAN DFPT electron–phonon coupling with its ground state, Boltzmann resistivity and Eliashberg equations (5 atoms, 432 k-points, 16-point q-mesh, 8,192-point fine k- and q-mesh): 40 min on 16 vCPUs (Intel Xeon).", "Together these used 11 vCPU-hours."]}}